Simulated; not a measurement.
{"formula": "HfTaFe4", "space_group": "F-43m", "property": "surface energy and work function", "of": {"face": "(1 1 1)", "terminations": ["3 Fe, with Ta at 1.50 Å beneath it as cut", "Hf, with Fe at 0.50 Å beneath it as cut"]}, "method": {"name": "r²SCAN on a slab", "program": "dft", "known_error": "In our r²SCAN tests on four faces of Fe and Ni, work functions were 0.25 to 1.0 eV too low, and Fe's mean surface energy matched measurement; other magnets' are untested."}, "notes": ["The slab was started in the crystal's magnetic order, and no other was tried at the face.", "The surface stress is rough: in our test on one face of a metal, it went from 0.8 to 1.9 N/m with the mesh and the thickness.", "The moments are sizes, for each element's outermost atoms, however deep those lie. Each is within a sphere whose radius is about 0.4 of its atom's shortest bond, so a change in that bond at the face changes the value by that alone.", "The cut breaks 28.8 Hf–Fe (2.88 Å), 14.4 Fe–Fe (2.46 Å), 14.4 Ta–Fe (2.88 Å) and 4.8 Hf–Ta (3.00 Å) bonds per nm², for the two new faces together.", "The slab's two sides differ, so its energy and stress are their means, and any pair of numbers is in the order of the terminations.", "The slab is bare and stoichiometric. A learned potential (PET-OMat) chose its cut and starting positions, from which r²SCAN relaxed it, with its middle held. A reconstruction may have been missed, and no other thickness was tried.", "The values leave out spin–orbit coupling.", "The remaining notes are on the crystal's structure and ground state.", "r²SCAN puts the magnetic metals Cr, Fe and Co too low in energy beside many of their compounds, so one that has been made can seem unstable, most of all where that element is among its competing phases.", "r²SCAN can give a metal moments that are too large, or that the real one lacks, and can choose the wrong order."], "values": {"mean_surface_energy_J_per_m2": 2.72, "work_function_eV": [4.64, 3.76], "mean_tensile_surface_stress_averaged_over_directions_N_per_m": 1.9, "outer_atoms_move_out_from_slab_middle_A": [{"Fe": -0.07}, {"Hf": -0.09}], "moment_within_spheres_of_topmost_atoms_μB": [{"Fe": 2.74, "Ta": 0.7, "Hf": 0.41}, {"Fe": 2.85, "Ta": 0.7, "Hf": 0.38}], "their_moment_within_spheres_in_the_crystal_μB": [{"Fe": 2.39, "Ta": 0.68, "Hf": 0.43}, {"Fe": 2.39, "Ta": 0.68, "Hf": 0.43}]}, "structure": {"cell": {"a": 6.938}, "sites": [["Hf", "4a", 0, 0, 0], ["Ta", "4c", 0.25, 0.25, 0.25], ["Fe", "16e", 0.6248, 0.6248, 0.6248]], "relaxed_in": "r²SCAN", "starting_structure": "a calculated one from the Alexandria database", "slab": {"atoms": 18, "thickness_A": 12.0, "surface_cell": {"a": 4.91, "b": 4.91, "gamma": 120.0}}}, "ground_state": {"method": "r²SCAN", "program": "dft", "energy_above_hull_meV_per_atom": 12, "magnetic_order": "ferrimagnetic"}, "run_times": {"this_property": ["The learned potential PET-OMat, first guess at the structure, which DFT may not use (6 atoms): 16 s on 4 vCPUs (Intel Xeon).", "The learned potential PET-OMat, screening and relaxations of candidate slabs, 3 runs (at most 96 atoms): from 30 s (1 face) to 2.0 min (7 faces) on 16 vCPUs (AMD EPYC), summing to 3.3 min.", "r²SCAN relaxation in a fixed cell, 6 runs (spin-polarised, cell with vacuum): from 21 s (18 atoms, 64 k-points, 5 steps) to 10 min (60 atoms, 24 k-points, 6 steps) on 16 vCPUs, summing to 24 min.", "r²SCAN single point, 8 runs (spin-polarised): from 30 s (18 atoms, 144 k-points, cell with vacuum) to 12 min (60 atoms, 48 k-points, cell with vacuum) on 16 vCPUs, summing to 28 min.", "r²SCAN single point, 3 runs (6 atoms, spin-polarised): from 7.7 min (2,448 k-points) to 11 min (2,592 k-points) on 4 vCPUs (Intel Xeon), summing to 27 min.", "Together these used 17 vCPU-hours.", "These runs were for 6 cuts of its faces together."]}}